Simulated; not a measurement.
{"formula": "Sc4Ta2Sn3C3", "space_group": "C2/c", "property": "Bader charges", "method": {"name": "r²SCAN, with Bader's analysis of the density", "program": "our DFT code", "known_error": "In our tests on over 100 crystals, our DFT code's and VASP's mean charges of an element differed by 0.01 e in the median, and by about 0.3 e at most, in perchlorates, where our DFT code's match a calculation with all the electrons."}, "notes": ["A Bader charge is not an oxidation state: in a salt it's usually smaller, and in an alloy it also counts how the atoms share the space.", "Our own script averages the atoms' charges, and gives any maximum of the density on a bond between two like atoms of a non-metal or metalloid to those atoms.", "Electrons between the atoms, as in an electride, count as an atom's unless the density has a maximum there.", "The values leave out spin–orbit coupling."], "values": {"mean_charges_e": {"Sc": 1.58, "Ta": 1.41, "Sn": -0.93, "C": -2.12}, "mean_basin_volumes_Å3": {"Sc": 10.6, "Ta": 15.2, "Sn": 28.8, "C": 15.1}}, "structure": {"cell": {"a": 9.942, "b": 5.754, "c": 14.671, "beta": 103.26}, "sites": [["Sc", "8f", 0.1124, 0.0745, 0.0863], ["Sc", "8f", 0.2166, 0.0886, 0.4137], ["Ta", "8f", 0.0617, 0.4129, 0.9242], ["Sn", "4e", 0, 0.8949, 0.25], ["Sn", "8f", 0.1556, 0.4285, 0.2482], ["C", "4c", 0.25, 0.25, 0], ["C", "8f", 0.0784, 0.2642, 0.4999]], "relaxed_in": "r²SCAN", "starting_structure": "a calculated one from the Open Quantum Materials Database"}, "ground_state": {"method": "r²SCAN", "program": "our DFT code", "energy_above_hull_meV_per_atom": 14, "magnetic_order": "none"}, "run_times": {"this_property": ["Our DFT code, r²SCAN single point with Bader charges (24 atoms, 243 k-points): 45 s on 16 vCPUs (Intel Xeon)."]}}